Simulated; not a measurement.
{"formula": "Pd4BBi", "space_group": "C2/c", "property": "plasma frequency and Fermi velocity", "method": {"name": "r²SCAN", "program": "The DFT code and BoltzTraP2 26.3.1", "known_error": "In our tests on 28 metals, its plasma frequencies missed the measured ones by 13% in the median and were mostly too high, most of all in the magnets Fe and FeSn, at 1.7 and 2.6 times the measured."}, "notes": ["BoltzTraP2 interpolated the bands from 2462 irreducible k-points. The sums over the Fermi surface are at 300 K, without spin–orbit coupling. The plasma frequency is Drude's, unscreened. All electrons are taken to have one mean free path λ, which isn't calculated. Correlations that make electrons heavier are left out."], "structure": {"cell": {"a": 13.18, "b": 5.069, "c": 5.897, "beta": 106.55}, "sites": [["Pd", "8f", 0.0989, 0.1016, 0.9457], ["Pd", "8f", 0.2031, 0.4052, 0.65], ["B", "4c", 0.25, 0.25, 0], ["Bi", "4e", 0, 0.3693, 0.25]], "relaxed_in": "r²SCAN", "starting_structure": "a calculated one from the Alexandria database"}, "values": {"plasma_frequency_eV": 4.29, "rms_fermi_velocity_1e5_m_per_s": 6.07, "resistivity_times_mean_free_path_1e-16_ohm_m2": 17.2, "lowest_plasma_frequency_eV": 3.71, "highest_plasma_frequency_eV": 4.56, "resistivity_times_mean_free_path_along_best_axis_1e-16_ohm_m2": 15.4, "resistivity_times_mean_free_path_along_worst_axis_1e-16_ohm_m2": 22.6}, "ground_state": {"method": "r²SCAN", "program": "dft", "energy_above_hull_meV_per_atom": 27, "magnetic_order": "none"}, "notes_on_the_results": {"notes": ["The plasma frequency is 4.56 eV along b, 4.54 at 2° from [10−1] and 3.71 at 23° from the normal to the ab plane, with a root mean square of 4.29. On their own k-mesh, these sums have 0.30 states per eV and atom at the Fermi level.", "The resistivity times λ is 15.4 × 10⁻¹⁶ Ω m² along [10−1], 15.5 along b and 22.6 at 20° from the normal to the ab plane, with a harmonic mean of 17.2."]}, "run_times": {"this_property": ["r²SCAN single point with band energies, 9 runs (12 atoms, 240 k-points): from 17 s (bands at 119 k-points) to 36 s (bands at 825 k-points) on 16 vCPUs (AMD EPYC), summing to 3.9 min.", "BoltzTraP2, band interpolation and Boltzmann transport, 4 runs (12 atoms, 6 bands): from 5 s (119 irreducible k-points) to 38 s (2,462 irreducible k-points) on 4 vCPUs (AMD EPYC), summing to 57 s.", "Together these used 66 vCPU-minutes."]}}